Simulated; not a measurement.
{"formula": "Au3NbTe4", "space_group": "P-43m", "property": "point defect", "of": {"defect": "Sb on Te's site"}, "method": {"name": "HSE06 supercell at one k-point, with the atoms held where r²SCAN+rVV10 left them after a search in PBEsol, and corrected for its size", "program": "VASP 6.6.1, with our DFT code for the band gap and the permittivities, and pydefect 0.10.1 for the correction"}, "notes": ["Charges from +1 to −1 were calculated, in a supercell of 48 atoms whose images lie 10.8 Å apart. There, at one mean-value k-point, away from Γ, VASP relaxed nine defect structures with PBEsol, and then, with r²SCAN+rVV10, the best at each charge that the defect held. A relaxation stops, often at its first step in the second functional, once it is predicted to gain under 4 meV more in the first or 8 meV in the second, and that gain is counted. One that runs out of steps may have up to 50 meV left. The size correction (after Kumagai and Oba) uses a static permittivity of 11.1.", "Only the nearest neighbours are listed, so longer bonds may be left out.", "The remaining notes are on the crystal's structure and ground state.", "Without spin–orbit coupling, a narrow gap in r²SCAN+rVV10 of a compound of Sb, Te, Hg or Tl can be too wide as well as too narrow."], "caution": "Some of these results are doubtful; see the notes after them.", "structure": {"cell": {"a": 6.209}, "sites": [["Au", "3c", 0, 0.5, 0.5], ["Nb", "1b", 0.5, 0.5, 0.5], ["Te", "4e", 0.2462, 0.2462, 0.2462]], "relaxed_in": "r²SCAN+rVV10", "starting_structure": "a calculated one from the Alexandria database"}, "values": {"host_band_gap_eV": 1.57, "stable_charges": [0, -1], "transition_levels": [{"charges": "0/-1", "above_valence_band_eV": null, "below_conduction_band_eV": null}]}, "ground_state": {"method": "r²SCAN+rVV10", "program": "our DFT code", "energy_above_hull_meV_per_atom": 1, "magnetic_order": "none"}, "notes_on_the_results": {"notes": ["VASP then ran HSE06 on three of the defect's structures and on the perfect cell, with the atoms held. Those are the states that were stable in r²SCAN or might become so, and the hybrid hasn't tested any other charge. The valence-band top is the perfect cell's highest level, moved by r²SCAN's step from its k-point to the true top, and the gap of 1.6 eV is HSE06's by our DFT code. These values leave out spin–orbit coupling, which narrows the ground state's gap by 0.09 eV.", "A carrier is widely spread in the hybrid. In so small a cell its exchange with itself and the size correction then make its level too deep, so that isn't settled. In our tests such acceptors came out 0.15 to 0.35 eV deeper than measured.", "A charge of +1 isn't counted, since its last carriers are probably the band's own, which only so small a cell holds near the defect.", "As the Fermi level rises through the gap, the defect's charge seems to go from +1 to 0, then −1. (+1/0) isn't settled, and came out 0.04 eV above the valence-band top and 1.54 eV below the conduction-band bottom. (0/−1) isn't settled, and came out 0.29 eV above the valence-band top and 1.29 eV below the conduction-band bottom.", "Counting from the valence-band top, the study from r²SCAN+rVV10's energies, in the same gap, has (0/−1) at 0.13 eV.", "At a charge of −1, it has 3 Au at 2.66 Å and 1 Nb at 2.81 Å, where Te had 3 Au at 2.70 Å and 1 Nb at 2.73 Å. At a charge of 0, with one unpaired electron and 33% of the atoms' spin on one Sb, one Te and two Au, it has 3 Au at 2.64 to 2.69 Å and 1 Nb at 2.81 Å, where Te had 3 Au at 2.70 Å and 1 Nb at 2.73 Å. At a charge of +1, it has 3 Au at 2.64 to 2.71 Å and 1 Nb at 2.81 Å, where Te had 3 Au at 2.70 Å and 1 Nb at 2.73 Å.", "At a charge of +1 and 0 a carrier has a wide orbital, which in so small a cell gains up to 0.09 eV too much by exchange with itself, so it may be bound that much less."], "on_the_method": {"known_error": "Only two deep acceptors' levels were checked, which were 0.06 and 0.13 eV deeper than measured."}}, "run_times": {"this_property": ["Our DFT code, r²SCAN single point, 2 runs (8 atoms): 8 s (54 k-points) and 11 s (256 k-points) on 4 vCPUs (AMD EPYC).", "Our DFT code, r²SCAN single point with band energies, 2 runs (8 atoms, 54 k-points): 11 s (bands at 14 k-points) and 13 s (bands at 19 k-points) on 4 vCPUs (AMD EPYC).", "Our DFT code, HSE06 single point with band energies (8 atoms, 54 k-points, bands at 4 k-points): 65 s on 16 vCPUs (AMD EPYC).", "Our DFT code, r²SCAN single point with band energies (8 atoms, 5×5×5 k-mesh, bands at 4 k-points): 12 s on 4 vCPUs (AMD EPYC).", "Our DFT code, r²SCAN DFPT Γ-point phonons, permittivity and Born charges with their ground state (8 atoms, 5×5×5 k-mesh, further k-points of its own for the field's response): 48 s on 16 vCPUs (AMD EPYC).", "pydefect, finite-size charge corrections, 11 runs: 2 to 3 s each on 4 vCPUs (AMD EPYC), summing to 27 s.", "Its runs, timed or not, include those on the perfect crystal, and the semilocal search for the defect's structures."]}}